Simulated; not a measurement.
{"formula": "Ba3ZrSn2O9", "space_group": "P-3m1", "property": "dielectric response", "method": {"name": "r²SCAN perturbation theory, at 0 K", "program": "dft", "known_error": "In our tests against measurements, in r²SCAN, electronic permittivities under 5, in transition metals' compounds, were typically 10% off (4 crystals), and static ones from 20 to 40 were 16% off (20, mostly measured at room temperature)."}, "notes": ["The indices and the reflectance, at normal incidence, hold well below the gap and above the vibrations, and the polarisability is by Clausius and Mossotti's relation. A single permittivity is a mean over directions, and the single index and the reflectance follow from the mean electronic permittivity. The principal indices are listed lowest first, and the birefringence is their spread.", "Tensors have x along a and y in the plane of a and b, and a Born tensor is that of the atom at its site's listed position, with a row for each direction of the field. An element's sites are numbered in the structure's order.", "The listed frequencies are harmonic, at Γ and transverse, with each degenerate set given once. Stability away from Γ wasn't calculated.", "The values leave out spin–orbit coupling.", "The remaining notes are on the crystal's structure and ground state.", "The gap in r²SCAN is typically 20 to 30% too narrow, by our tests."], "values": {"static_permittivity": 22.0, "electronic_permittivity": 4.28, "ionic_permittivity": 17.7, "refractive_index": 2.07, "principal_refractive_indices": [2.068, 2.069, 2.069], "birefringence": 0.002, "reflectance_below_the_gap": 0.121, "electronic_polarisability_Å3_per_formula_unit": 26.8, "static_permittivity_tensor": [[22.1, 0, 0], [0, 22.1, 0], [0, 0, 21.7]], "electronic_permittivity_tensor": [[4.28, 0, 0], [0, 4.28, 0], [0, 0, 4.27]], "born_charges_e": [{"site": "Ba1", "mean": 2.74, "tensor": [[2.68, 0, 0], [0, 2.68, 0], [0, 0, 2.85]]}, {"site": "Ba2", "mean": 2.73, "tensor": [[2.76, 0, 0], [0, 2.76, 0], [0, 0, 2.68]]}, {"site": "Zr", "mean": 5.61, "tensor": [[5.62, 0, 0], [0, 5.62, 0], [0, 0, 5.59]]}, {"site": "Sn", "mean": 4.57, "tensor": [[4.57, 0, 0], [0, 4.57, 0], [0, 0, 4.58]]}, {"site": "O1", "mean": -2.42, "tensor": [[-1.99, 0, 0], [0, -2.83, -0.53], [0, -0.62, -2.43]]}, {"site": "O2", "mean": -2.62, "tensor": [[-2.94, 0.55, -0.81], [0.55, -2.3, 0.47], [-0.77, 0.44, -2.61]]}], "infrared_active_frequencies_cm-1": [99, 102, 126, 126, 145, 238, 253, 254, 264, 271, 337, 384, 482, 587, 591, 738], "permittivity_that_each_adds": [0.08, 0.11, 4.51, 2.26, 0.18, 0.01, 6.2, 2.78, 0.28, 0.03, 0.05, 0.02, 0.1, 0.39, 0.7, 0.0], "other_optical_frequencies_cm-1": [101, 104, 133, 154, 157, 236, 243, 263, 355, 401, 569, 775], "highest_polar_longitudinal_frequency_cm-1": 739}, "structure": {"cell": {"a": 5.875, "c": 7.197}, "sites": [["Ba", "1a", 0, 0, 0], ["Ba", "2d", "1/3", "2/3", 0.3302], ["Zr", "1b", 0, 0, 0.5], ["Sn", "2d", "1/3", "2/3", 0.8339], ["O", "3e", 0.5, 0, 0], ["O", "6i", 0.1677, 0.8323, 0.6683]], "relaxed_in": "r²SCAN", "starting_structure": "a calculated one from the Alexandria database"}, "ground_state": {"method": "r²SCAN", "program": "dft", "energy_above_hull_meV_per_atom": 0, "magnetic_order": "none"}, "notes_on_the_results": {"notes": ["Of the 17.7 that the ions add to the mean permittivity, 6.20 comes from the vibration at 253 cm⁻¹ (kinetic energy 67% O, 17% Sn and 16% Zr), 4.51 from that at 126 cm⁻¹ (53% Ba, 21% Sn and 20% O) and 2.78 from that at 254 cm⁻¹ (61% O and 30% Zr). The lowest vibration that adds 0.1 or more is at 102 cm⁻¹ (96% Ba), and adds 0.11. The polar vibrations' mean frequency, weighted by what each adds and taken over inverse squares, is 172 cm⁻¹.", "The lowest optical vibration's kinetic energy is 94% Ba, and the highest one's 98% O.", "The structure's symmetry forbids piezoelectricity."]}, "run_times": {"this_property": ["r²SCAN DFPT Γ-point phonons, permittivity and Born charges with their ground state (15 atoms, 4×4×4 k-mesh, further k-points of its own for the field's response): 29 s on 16 vCPUs (AMD EPYC)."]}}